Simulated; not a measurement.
{"title": "Pd dissolved in RhSi", "series": ["Guests in RhSi, between the sites", "Guests in RhSi, on the Rh site", "Guests in RhSi, on the Si site", "Pd in silicides, between the sites", "Pd in silicides, on a metal's site", "Pd in silicides, on a non-metal's site"], "method": "Plane-wave PAW DFT in our DFT code, in a neutral periodic cell of the ideal crystal, of fixed size, at 0 K, with no zero-point energy or spin–orbit coupling. The learned potential PET-OMat-S 1.0 proposed starting structures, and gives none of the values. r²SCAN relaxed them with quicker settings: a 2×2×2 k-mesh, a smearing of 0.2 eV, coarser grids, larger cores for a host's late metals, and plane waves that fade out around 390 eV. r²SCAN's energies are single points at those structures, on a 6×6×5 mesh (interpolated from a coarser one) with that cutoff at 450 eV and a search for lower electronic and magnetic states, and are extrapolated from a smearing of 0.1 eV to none. PBEsol, RPBE and optB86b-vdW gave single points on the coarse mesh, with spin only where r²SCAN has moments and with those structures stretched to each one's own lattice, and take r²SCAN's correction for the mesh.", "definitions": "A solution energy is that of putting one guest atom in the crystal, and is positive where that costs energy. The guest comes from face-centred cubic Pd. A removed host atom goes to a reservoir at either of two limits. Each is where the host meets that pure element (face-centred cubic Rh; diamond-cubic Si) or, if that comes first, where the other element's vacancies cost nothing. Each method has its own limits, which are named as in r²SCAN. These are outer bounds, which ignore antisites, the host's other compounds and any that the guest would form. A relaxation volume is by how much the defect would swell the crystal at a fixed shape (which the bulk modulus also assumes), from the cell's pressure. The strain energy is roughly what that swelling would take off the solution energy, and hasn't been taken off. A route's highest saddle includes the making of any vacancy, and so is its activation energy in equilibrium, along its easiest direction. Routes and sites that aren't listed aren't compared, and may be lower.", "known_errors": "These solution energies haven't been checked against measurements. Interstitials' barriers in compounds haven't been checked against measurements. In compounds, activation energies were on average 51% off the measured ones, and 9 of 10 were too high. That misses our mark for the values. In tests, a final mesh 1.6 times as dense moved 9 solution energies by 0.03 eV on average (0.9% of their size, and 0.06 eV at most). Cells of twice the size moved 15 solution energies by 0.05 eV on average (1.4% of their size, and 0.19 eV at most). VASP in our DFT code's place moved 9 solution energies by 0.01 eV on average (0.3% of their size, and 0.03 eV at most).", "doubts": ["Some of these results are doubtful; see the notes after them."], "host": {"name": "RhSi", "structure": "MnP type", "space_group": "Pnma (62)", "r²SCAN lattice constants, Å": [5.545, 3.092, 6.376], "r²SCAN bulk modulus, GPa": 218, "supercell": "96 sites, at least 11.26 Å from their images", "formation energy, eV per atom": {"r²SCAN": -0.85, "PBEsol": -0.88, "RPBE": -0.79, "optB86b-vdW": -0.78}, "r²SCAN mean Bader charges, e": {"Rh": -0.81, "Si": 0.81}, "r²SCAN chemical potentials, in eV from the pure elements'": {"Rh-rich": {"Rh": 0.0, "Si": -1.69}, "Si-rich": {"Rh": -1.69, "Si": 0.0}}}, "sites": {"on the Rh site": {"solution energy, eV": {"against pure Rh": {"r²SCAN": 0.53, "PBEsol": 0.45, "RPBE": 0.48, "optB86b-vdW": 0.43}, "Rh-rich": {"r²SCAN": 0.53, "PBEsol": 0.45, "RPBE": 0.48, "optB86b-vdW": 0.43}, "Si-rich": {"r²SCAN": -1.16, "PBEsol": -1.32, "RPBE": -1.1, "optB86b-vdW": -1.14}}, "agreement": "r²SCAN, PBEsol, RPBE and optB86b-vdW put its value against pure Rh from 0.43 to 0.53 eV, a spread of 19% of r²SCAN's value.", "in r²SCAN": {"guest's nearest atoms' distances, Å": {"Si": [2.45, 2.45, 2.45, 2.54, 2.54, 2.55], "Rh": [2.81, 2.81, 2.98, 2.98, 3.14, 3.14]}, "guest's Bader charge, e": -0.63, "guest's Bader volume, Å³": 16.2, "guest's moment, μB": 0.0, "relaxation volume, Å³": 1.7, "those distances in the perfect crystal, Å": {"Si": [2.41, 2.41, 2.42, 2.47, 2.51, 2.51], "Rh": [2.84, 2.84, 3.01, 3.01, 3.09, 3.09]}, "guest's distance from the site, Å": 0.02, "largest move of a host atom, Å": 0.05, "strain energy of the fixed cell, eV": 0.0, "atoms around the guest (x y z from it, Å)": "Si -1.79 0.00 -1.67; Si -1.04 1.59 1.55; Si -1.04 -1.59 1.55; Si 1.03 0.00 2.32; Si 1.77 -1.59 -0.92; Si 1.77 1.59 -0.92; Rh -2.74 0.00 0.62; Rh 2.75 0.00 0.61; Rh -0.02 1.55 -2.55; Rh -0.02 -1.55 -2.55; Rh 0.00 3.14 0.02; Rh 0.00 -3.14 0.02"}}, "on the Si site": {"solution energy, eV": {"against pure Si": {"r²SCAN": 3.04, "PBEsol": 3.1, "RPBE": 2.82, "optB86b-vdW": 2.88}, "Rh-rich": {"r²SCAN": 1.35, "PBEsol": 1.33, "RPBE": 1.24, "optB86b-vdW": 1.31}, "Si-rich": {"r²SCAN": 3.04, "PBEsol": 3.1, "RPBE": 2.82, "optB86b-vdW": 2.88}}, "agreement": "r²SCAN, PBEsol, RPBE and optB86b-vdW put its value against pure Si from 2.82 to 3.10 eV, a spread of 9% of r²SCAN's value.", "in r²SCAN": {"guest's nearest atoms' distances, Å": {"Si": [2.43, 2.43, 3.04, 3.04], "Rh": [2.61, 2.61, 2.62, 2.63, 2.75, 2.75]}, "guest's Bader charge, e": -0.43, "guest's Bader volume, Å³": 16.0, "guest's moment, μB": 0.0, "relaxation volume, Å³": 5.1, "those distances in the perfect crystal, Å": {"Rh": [2.41, 2.41, 2.42, 2.47, 2.51, 2.51], "Si": [2.66, 2.66, 3.09, 3.09]}, "guest's distance from the site, Å": 0.15, "largest move of a host atom, Å": 0.27, "strain energy of the fixed cell, eV": 0.01, "atoms around the guest (x y z from it, Å)": "Si -1.87 1.42 -0.62; Si -1.87 -1.42 -0.62; Rh -0.95 1.70 1.75; Rh -0.94 -1.70 1.75; Rh 1.99 0.00 -1.70; Rh -0.91 0.00 -2.47; Rh 1.89 1.69 1.07; Rh 1.88 -1.69 1.07; Si 0.14 3.03 0.07; Si 0.14 -3.03 0.07"}}, "added, as an interstitial": {"solution energy, eV": {"r²SCAN": 2.89, "PBEsol": 2.87, "RPBE": 2.61, "optB86b-vdW": 2.63}, "agreement": "r²SCAN, PBEsol, RPBE and optB86b-vdW put it from 2.61 to 2.89 eV, a spread of 10% of r²SCAN's value.", "in r²SCAN": {"form": "The guest is on a site of Rh, 0.42 Å from its centre. An atom of Rh (2.6 Å from the guest) lies off the sites, 2.19 Å from an atom of Si.", "guest's nearest atoms' distances, Å": {"Si": [2.34, 2.38, 2.39, 2.73, 2.75], "Rh": [2.59, 2.74, 2.83, 2.85, 3.03, 3.03]}, "guest's Bader charge, e": -0.61, "guest's Bader volume, Å³": 16.1, "guest's moment, μB": 0.0, "relaxation volume, Å³": 21.9, "atoms around the guest (x y z from it, Å)": "Si -1.75 0.35 1.51; Si -0.97 -1.27 -1.77; Si 1.83 -1.32 0.78; Rh 1.10 1.81 -1.49; Si 1.84 1.90 0.70; Rh 0.04 -1.24 2.44; Si -1.12 1.90 -1.64; Rh 0.08 -2.82 -0.20; Rh -2.71 0.31 -0.82; Rh 0.06 1.91 2.35; Rh 2.92 0.07 -0.81; Si 1.27 0.18 -2.94", "strain energy of the fixed cell, eV": 0.25}}}, "compared": {"Rh-rich": {"lowest of these sites": {"r²SCAN": "Rh site", "PBEsol": "Rh site", "RPBE": "Rh site", "optB86b-vdW": "Rh site"}, "each route's highest saddle over the guest on its lowest site, eV": {"as an interstitial": {"r²SCAN": 2.96, "PBEsol": 3.01, "RPBE": 2.75, "optB86b-vdW": 2.91}, "by Rh vacancies": {"r²SCAN": 5.86, "PBEsol": 5.74, "RPBE": 5.29, "optB86b-vdW": 5.45}, "by Si vacancies": {"r²SCAN": 2.39, "PBEsol": 2.67, "RPBE": 2.16, "optB86b-vdW": 2.6}}, "lowest of these routes": {"r²SCAN": "by Si vacancies", "PBEsol": "by Si vacancies", "RPBE": "by Si vacancies", "optB86b-vdW": "by Si vacancies"}}, "Si-rich": {"lowest of these sites": {"r²SCAN": "Rh site", "PBEsol": "Rh site", "RPBE": "Rh site", "optB86b-vdW": "Rh site"}, "each route's highest saddle over the guest on its lowest site, eV": {"as an interstitial": {"r²SCAN": 4.65, "PBEsol": 4.78, "RPBE": 4.33, "optB86b-vdW": 4.47}, "by Rh vacancies": {"r²SCAN": 4.17, "PBEsol": 3.97, "RPBE": 3.71, "optB86b-vdW": 3.89}, "by Si vacancies": {"r²SCAN": 7.46, "PBEsol": 7.98, "RPBE": 6.9, "optB86b-vdW": 7.3}}, "lowest of these routes": {"r²SCAN": "by Rh vacancies", "PBEsol": "by Rh vacancies", "RPBE": "by Rh vacancies", "optB86b-vdW": "by Rh vacancies"}}}, "notes_on_the_results": {"doubts": ["The route by Rh vacancies has doubts, which its own record lists."]}, "run_times": ["r²SCAN relaxation of the perfect supercell, in our DFT code (96 atoms): 36 s on 16 vCPUs (AMD EPYC).", "r²SCAN single points at the full cutoff, on the fine mesh with a search for lower electronic states, and on the coarse mesh, in our DFT code, 8 runs (96 to 97 atoms): 27 to 65 s each on one H100.", "single points in PBEsol, RPBE, optB86b-vdW, in our DFT code, 4 runs (96 to 97 atoms): 8 to 32 s each on one H100.", "relaxations of a reference crystal or molecule in each functional, in our DFT code, 8 runs (1 to 8 atoms): 6 to 69 s each on 8 vCPUs (AMD EPYC, Intel Xeon).", "a search for single sites' forms with the learned potential PET-OMat-S 1.0, which only proposes structures, 2 runs (96 atoms): 71 to 81 s each on 4 vCPUs (AMD EPYC).", "r²SCAN relaxations of one site, in our DFT code, 2 runs (96 atoms): 43 to 56 s each on 8 vCPUs (AMD EPYC 9755).", "a search for forms and paths with the learned potential PET-OMat-S 1.0, which only proposes structures (97 atoms): 691 s on 8 vCPUs (AMD EPYC).", "a stretch of the search for the lowest path, which is many r²SCAN relaxations and elastic bands, in our DFT code (97 atoms): 151 s on one H100."]}